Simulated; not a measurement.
{"formula": "ScInSn2", "space_group": "P4/mmm", "property": "relaxed structure and formation energy", "method": {"name": "r²SCAN", "program": "dft", "known_error": "On alloys and other crystals with few anions or none in our tests, it missed measured formation enthalpies by 0.05 eV per atom and volumes by 1.5% on average. Its competing phases and elements may have used any of our builds. Put on one zero, their energies agreed within 0.13 meV per atom in nine of ten, but about one magnetic run in fifty ended in another state."}, "notes": ["A learned potential took the relaxation's first steps, and DFT finished it. No distortion of lower symmetry was looked for, except any that an order of spins or orbitals brings, so the crystal may be unstable against one.", "The values with spin–orbit coupling rest on a further run, with no atom moved. All the others leave it out.", "The hull is built from a list of measured and predicted phases of these elements, in the same method. Most of those were relaxed by a learned potential and then loosely by DFT, which in a few left the potential's cell as it was.", "In our tests the cohesive energies of 22 transition metals missed by 0.4 eV per atom on average, and a compound carries its elements' errors in proportion.", "The states at the Fermi level are averaged over about 0.1 eV.", "The formation energy is relative to hcp Sc (ferromagnetic in r²SCAN, unlike the real metal; the moments lower that metal by about 40 meV per Sc atom), tetragonal In and grey Sn.", "Our list of phases has no other structure of this formula, so none was compared.", "r²SCAN puts grey tin, the reference for Sn, about 0.1 eV per atom too far below white tin, the metal (against the real difference in Mehl et al., arXiv:2010.07168). So a metal's formation energy can be about 0.1 eV too high for each Sn atom, as our fit to measured intermetallics also finds, with a wide scatter. That changes its energy above the hull only where elemental Sn is a competing phase."], "structure": {"cell": {"a": 4.659, "c": 4.382}, "sites": [["Sc", "1a", 0, 0, 0], ["In", "1c", 0.5, 0.5, 0], ["Sn", "2e", 0, 0.5, 0.5]], "relaxed_in": "r²SCAN", "before_relaxation": {"source": "a calculated one from the Alexandria database", "space_group": "P4/mmm", "cell": {"a": 4.695, "c": 4.386}, "sites": [["Sc", "1a", 0, 0, 0], ["In", "1c", 0.5, 0.5, 0], ["Sn", "2e", 0, 0.5, 0.5]]}}, "values": {"formation_energy_eV_per_atom": -0.285, "energy_above_hull_meV_per_atom": 83, "cohesive_energy_eV_per_atom": 3.52, "band_gap_eV": 0.0, "states_at_fermi_level_per_eV_per_atom": 0.44, "unenhanced_sommerfeld_coefficient_mJ_per_K2_per_mol_of_atoms": 1.03, "density_g_per_cm3": 6.93, "volume_Å3_per_atom": 23.78, "magnetic_order": "none", "formation_energy_with_spin_orbit_eV_per_atom": -0.285, "band_gap_with_spin_orbit_eV": 0.0, "states_at_fermi_level_with_spin_orbit_per_eV_per_atom": 0.45, "dimensions_of_bonding": 3, "is_polar": false, "nearest_neighbours_Å": {"In–Sn": 3.2, "Sc–Sn": 3.2}, "neighbours": {"Sc": "8 Sn at 3.20 Å and 4 In at 3.29 Å [cuboctahedron]", "In": "8 Sn at 3.20 Å and 4 Sc at 3.29 Å [cuboctahedron]", "Sn": "4 Sc at 3.20 Å, 4 In at 3.20 Å and 4 Sn at 3.29 Å [cuboctahedron]"}, "lowest_mixture_of_other_formulas": [{"formula": "ScSn2", "space_group": "I4_1/amd", "share_of_atoms": 0.5, "formation_energy_eV_per_atom": -0.473, "structure_is_from": "the Materials Project"}, {"formula": "ScIn3", "space_group": "Pm-3m", "share_of_atoms": 0.333, "formation_energy_eV_per_atom": -0.396, "structure_is_from": "the Materials Project"}, {"formula": "Sn", "share_of_atoms": 0.167}], "energy_above_that_mixture_meV_per_atom": 83}, "notes_on_the_results": {"notes": ["No lower state came from starting with parallel or opposed spins."]}, "run_times": {"relaxation_and_ground_state": ["The learned potential PET-MAD, first guess at the structure, which DFT may not use (4 atoms): 13 s on 4 vCPUs (AMD EPYC).", "r²SCAN single point, 11 runs: from 6 s (4 atoms, 320 k-points, light settings) to 18 s (8 atoms, 192 k-points, spin-polarised, light settings) on 4 vCPUs (Intel Xeon), summing to 1.9 min.", "r²SCAN relaxation (4 atoms, 384 k-points, 5 steps): 16 s on 4 vCPUs (Intel Xeon).", "r²SCAN relaxation (4 atoms, 2,156 k-points, 5 steps): 35 s on 16 vCPUs (Intel Xeon).", "r²SCAN single point with band energies (4 atoms, 432 k-points, bands at 228 k-points): 14 s on 4 vCPUs (Intel Xeon).", "r²SCAN single point with density of states (4 atoms, 1,458 k-points): 19 s on 4 vCPUs (Intel Xeon).", "r²SCAN+SOC single point with density of states (4 atoms, 1,458 k-points): 10 s on 16 vCPUs (AMD EPYC).", "Together these used 24 vCPU-minutes."]}}